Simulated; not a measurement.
{"material": "amorphous Si₀.₈Al₀.₂O₁.₉ on Si", "family": "amorphous insulators on silicon, germanium and other cubic channels", "design": {"channel": "Si", "host": "Si", "guest": "Al", "share": 0.2, "nitrogen": 0}, "what": "one periodic stack of amorphous Si₀.₈Al₀.₂O₁.₉ and Si(001), with two interfaces", "formula": "Al8O92Si120", "method": "A stack is periodic, with two abrupt interfaces on Si(001), and has no native oxide, interlayer, hydrogen or fixed charge. The insulator has just enough extra anions to take the electrons of the faces' cut bonds. The insulator was melted and quenched between the faces by the learned potential PET-MAD, with every mass set to 25 u, under restraints that keep the channel whole, its back bonds free of anions, the anions apart and the film unpolarised. Then r²SCAN relaxed it for up to about eight steps at one k-point, with the channel's inner planes held, and lined up the two sides by the potentials at their atoms. The insulator's edges are medians over 6 cells of the glass alone, which PET-MAD quenched and r²SCAN relaxed. They are from PBE0 with 1/ε∞ of exact exchange, in one snapshot of PET-MAD's zero-point and 300 K vibrations. The channel's edges are HSE06's at r²SCAN's lattice, with the valence edge raised as spin–orbit coupling raises r²SCAN's. The code is our DFT code, but for the channel's lattice and spin–orbit shift and the glass's ε∞, which are VASP's.", "check_against_measurements": {"summary": "This method failed its check, against internal photoemission from one group on 12 channels and photoemission from seven groups on silicon. Between channels, a change in the insulator's conduction edge over the channel's valence edge was 0.68 eV off (root mean square), where 0.5 was allowed and predicting no change gives 0.70. A change of insulator was 0.69 eV off for electrons, against 0.64, and 0.87 for holes, against 0.92. Without silica, both were about twice as far off as predicting no change. Against internal photoemission, the conduction edges of insulators other than silica lay 0.5 eV too low on silicon, on average, and 0.5 eV too high on germanium. Barriers for holes were 0.7 eV too high on average, and Al₂O₃'s and HfO₂'s on silicon 0.9 to 2.3 eV too high. Nine of the alloy channels weren't compared, SiGe among them. The channel's gap, which the barrier for electrons subtracts, is unchecked, as are the density, the permittivity and the bonds.", "properties": {}}, "caveats": ["The potential feels no long-range field, and it sets where the ions near the interface end up, and so the interface's dipole. Melting eight pairs again in r²SCAN moved their mean barriers by up to 0.7 eV, and the standard errors leave that out.", "A stack has a gap if r²SCAN gives it over 0.3 eV at its one k-point. The others are averaged in, and the mean is unsound if they are the majority.", "By our own rule, a cell is partly crystallised if its cations' strongest Bragg peak is over half a perfect crystal's. Glassy ones have 0.15 to 0.4 of it, and some lie between.", "The hybrid's gaps of these glasses can miss those of real films by about 2 eV either way. Silica's is 9.9 eV against a measured 8.9 (Afanas'ev and Stesmans, 2000)."], "against_photoemission": "This very pair wasn't compared. In the check's SiO₂ on Si, the insulator's conduction edge over the channel's valence edge is 0.11 eV below the median of 3 series of measurements (whose values span 0.2 eV), and the barrier for holes is 1.13 eV above the median of 5 series of measurements (whose values span 0.5 eV). This design may miss by another amount.", "this_stack": {"electron_barrier_ev": 2.652, "hole_barrier_ev": 5.208, "r2scan_gap_at_one_k_point_ev": 1.214}, "mean_of_all_stacks": {"electron_barrier_ev": 2.781, "hole_barrier_ev": 5.078, "percent_with_a_gap": 80.0}, "partly_crystallised": false, "strongest_bragg_peak_of_the_cations": 0.199, "mean_atom_of_the_channel_faces": {"bonds_to_insulator_anions": 2.062, "bonds_to_insulator_cations": 0.0, "bonds_along_the_face": 0.0, "share_with_under_four_bonds": 0.0}, "largest_force_left_ev_angstrom": 0.068, "quench_ps": 13.8, "structure_from_learned_potential": {"lattice_angstrom": [[10.88, 0.0, 0.0], [0.0, 10.88, 0.0], [0.0, 0.0, 30.598]], "sites_fractional": [["Si", 0.0009, 0.9948, 0.4298], ["Si", 0.2813, 0.2732, 0.4447], ["Si", 0.0104, 0.5185, 0.4406], ["Si", 0.204, 0.7355, 0.4499], ["Si", 0.5396, 0.0059, 0.4573], ["Si", 0.7266, 0.2337, 0.4495], ["Si", 0.4727, 0.4914, 0.4413], ["Si", 0.7921, 0.7902, 0.4419], ["Si", 0.1279, 0.3729, 0.4014], ["Si", 0.3872, 0.116, 0.4072], ["Si", 0.1326, 0.8694, 0.3937], ["Si", 0.3627, 0.6368, 0.4029], ["Si", 0.6222, 0.3759, 0.4026], ["Si", 0.8699, 0.1382, 0.3996], ["Si", 0.6296, 0.8786, 0.4029], ["Si", 0.873, 0.6289, 0.3984], ["Si", 0.0015, 0.2542, 0.3557], ["Si", 0.2609, 0.0037, 0.3566], ["Si", 0.9995, 0.7481, 0.353], ["Si", 0.2491, 0.5033, 0.3563], ["Si", 0.5007, 0.2461, 0.3578], ["Si", 0.7494, 0.004, 0.356], ["Si", 0.4994, 0.7528, 0.3585], ["Si", 0.7474, 0.4987, 0.3566], ["Si", 0.125, 0.125, 0.3111], ["Si", 0.375, 0.375, 0.3111], ["Si", 0.125, 0.625, 0.3111], ["Si", 0.375, 0.875, 0.3111], ["Si", 0.625, 0.125, 0.3111], ["Si", 0.875, 0.375, 0.3111], ["Si", 0.625, 0.625, 0.3111], ["Si", 0.875, 0.875, 0.3111], ["Si", 0.0, 0.0, 0.2667], ["Si", 0.25, 0.25, 0.2667], ["Si", 0.0, 0.5, 0.2667], ["Si", 0.25, 0.75, 0.2667], ["Si", 0.5, 0.0, 0.2667], ["Si", 0.75, 0.25, 0.2667], ["Si", 0.5, 0.5, 0.2667], ["Si", 0.75, 0.75, 0.2667], ["Si", 0.125, 0.375, 0.2222], ["Si", 0.375, 0.125, 0.2222], ["Si", 0.125, 0.875, 0.2222], ["Si", 0.375, 0.625, 0.2222], ["Si", 0.625, 0.375, 0.2222], ["Si", 0.875, 0.125, 0.2222], ["Si", 0.625, 0.875, 0.2222], ["Si", 0.875, 0.625, 0.2222], ["Si", 0.0, 0.25, 0.1778], ["Si", 0.25, 0.0, 0.1778], ["Si", 0.0, 0.75, 0.1778], ["Si", 0.25, 0.5, 0.1778], ["Si", 0.5, 0.25, 0.1778], ["Si", 0.75, 0.0, 0.1778], ["Si", 0.5, 0.75, 0.1778], ["Si", 0.75, 0.5, 0.1778], ["Si", 0.125, 0.125, 0.1333], ["Si", 0.375, 0.375, 0.1333], ["Si", 0.125, 0.625, 0.1333], ["Si", 0.375, 0.875, 0.1333], ["Si", 0.625, 0.125, 0.1333], ["Si", 0.875, 0.375, 0.1333], ["Si", 0.625, 0.625, 0.1333], ["Si", 0.875, 0.875, 0.1333], ["Si", 0.0011, 0.9991, 0.0882], ["Si", 0.2522, 0.2501, 0.0877], ["Si", 0.0026, 0.5006, 0.0908], ["Si", 0.2534, 0.7464, 0.0884], ["Si", 0.51, 0.991, 0.0901], ["Si", 0.7437, 0.255, 0.0887], ["Si", 0.4993, 0.4987, 0.0858], ["Si", 0.7534, 0.748, 0.0877], ["Si", 0.1321, 0.3879, 0.0446], ["Si", 0.3827, 0.1137, 0.0486], ["Si", 0.1268, 0.8692, 0.0446], ["Si", 0.378, 0.6265, 0.0402], ["Si", 0.6198, 0.373, 0.0386], ["Si", 0.8731, 0.1299, 0.0472], ["Si", 0.6365, 0.8755, 0.0408], ["Si", 0.8863, 0.6261, 0.0467], ["Si", 0.981, 0.2788, 0.0084], ["Si", 0.2828, 0.9694, 0.0035], ["Si", 0.0431, 0.7581, 0.9849], ["Si", 0.2282, 0.5316, 0.9944], ["Si", 0.516, 0.2081, 0.9993], ["Si", 0.7435, 0.0277, 0.9978], ["Si", 0.492, 0.7684, 0.9971], ["Si", 0.7802, 0.4824, 0.0028], ["O", 0.452, 0.837, 0.6708], ["Si", 0.1419, 0.4389, 0.6328], ["Si", 0.8243, 0.4276, 0.515], ["O", 0.2339, 0.008, 0.5346], ["Si", 0.2312, 0.8619, 0.5456], ["Si", 0.9334, 0.4472, 0.8664], ["O", 0.0493, 0.1619, 0.5397], ["O", 0.6871, 0.8144, 0.6543], ["O", 0.1352, 0.4556, 0.6877], ["Al", 0.035, 0.0055, 0.8459], ["Si", 0.3352, 0.1277, 0.9275], ["O", 0.9755, 0.8863, 0.7543], ["O", 0.5526, 0.7113, 0.9516], ["O", 0.5747, 0.7172, 0.5459], ["O", 0.5086, 0.9826, 0.8154], ["O", 0.4565, 0.1475, 0.7247], ["O", 0.2602, 0.7717, 0.7775], ["O", 0.5187, 0.5702, 0.4827], ["O", 0.9451, 0.5616, 0.9009], ["Si", 0.1774, 0.5224, 0.8254], ["Si", 0.4407, 0.6892, 0.682], ["O", 0.9098, 0.7161, 0.8091], ["Si", 0.0509, 0.8882, 0.626], ["Si", 0.8534, 0.8244, 0.5348], ["O", 0.3854, 0.8702, 0.9842], ["O", 0.0765, 0.556, 0.6103], ["O", 0.8963, 0.4252, 0.5637], ["O", 0.9287, 0.9057, 0.8731], ["O", 0.9455, 0.7109, 0.5444], ["O", 0.603, 0.0286, 0.6737], ["Si", 0.7952, 0.7623, 0.6194], ["O", 0.8482, 0.9648, 0.6914], ["O", 0.0884, 0.3161, 0.7591], ["O", 0.0295, 0.1254, 0.8097], ["Si", 0.4301, 0.356, 0.8331], ["O", 0.8001, 0.6181, 0.6124], ["Si", 0.6015, 0.1305, 0.7142], ["O", 0.4529, 0.3301, 0.8837], ["O", 0.8126, 0.7141, 0.7262], ["O", 0.0404, 0.4732, 0.8294], ["Si", 0.6809, 0.377, 0.6713], ["O", 0.8782, 0.3739, 0.9885], ["O", 0.2016, 0.7944, 0.4991], ["O", 0.0022, 0.0192, 0.6089], ["Al", 0.6552, 0.5168, 0.8317], ["O", 0.6943, 0.5977, 0.7852], ["O", 0.2279, 0.2347, 0.907], ["Si", 0.6343, 0.9612, 0.7868], ["O", 0.9062, 0.7287, 0.9622], ["O", 0.3791, 0.3817, 0.4563], ["O", 0.2848, 0.4328, 0.847], ["O", 0.7611, 0.7258, 0.8952], ["O", 0.1919, 0.6574, 0.8449], ["O", 0.3655, 0.816, 0.5578], ["O", 0.0902, 0.915, 0.6767], ["Si", 0.9479, 0.08, 0.5653], ["Si", 0.5073, 0.8488, 0.5495], ["O", 0.7639, 0.843, 0.5769], ["O", 0.8574, 0.189, 0.5826], ["Si", 0.3531, 0.2077, 0.7545], ["O", 0.132, 0.6384, 0.9778], ["O", 0.0925, 0.0543, 0.4658], ["O", 0.8006, 0.3596, 0.6396], ["Al", 0.8281, 0.8098, 0.8457], ["O", 0.724, 0.486, 0.7056], ["Si", 0.5596, 0.9094, 0.6459], ["O", 0.9375, 0.7924, 0.6324], ["O", 0.5747, 0.6114, 0.8702], ["O", 0.5331, 0.4316, 0.81], ["Al", 0.9412, 0.5919, 0.5842], ["O", 0.7945, 0.4435, 0.85], ["O", 0.9943, 0.3242, 0.8897], ["O", 0.5707, 0.865, 0.8881], ["O", 0.0493, 0.219, 0.9658], ["Si", 0.9851, 0.9717, 0.71], ["O", 0.5443, 0.9267, 0.5941], ["Si", 0.6859, 0.6038, 0.734], ["O", 0.7656, 0.7844, 0.4941], ["Si", 0.4605, 0.934, 0.8622], ["Al", 0.3175, 0.3802, 0.9069], ["O", 0.909, 0.9671, 0.5321], ["Si", 0.1827, 0.4019, 0.7326], ["Si", 0.2393, 0.7945, 0.8297], ["O", 0.1473, 0.8388, 0.5893], ["O", 0.7772, 0.2976, 0.4951], ["Si", 0.9013, 0.318, 0.605], ["O", 0.739, 0.9151, 0.8193], ["O", 0.5194, 0.9352, 0.5048], ["O", 0.9329, 0.4725, 0.483], ["O", 0.073, 0.8728, 0.9522], ["O", 0.7162, 0.5244, 0.5228], ["O", 0.7489, 0.5455, 0.9541], ["O", 0.2825, 0.4166, 0.6199], ["Si", 0.6009, 0.7241, 0.9018], ["O", 0.4413, 0.6188, 0.6374], ["O", 0.1134, 0.6178, 0.4559], ["Si", 0.9396, 0.7417, 0.759], ["O", 0.9054, 0.8881, 0.4448], ["O", 0.6725, 0.2511, 0.6998], ["O", 0.1519, 0.907, 0.8362], ["O", 0.2325, 0.1221, 0.7588], ["O", 0.6351, 0.1215, 0.4651], ["O", 0.5557, 0.652, 0.7143], ["Si", 0.0898, 0.1656, 0.7646], ["Si", 0.574, 0.572, 0.5322], ["O", 0.3147, 0.337, 0.7305], ["O", 0.06, 0.6745, 0.7373], ["O", 0.3898, 0.2398, 0.8045], ["O", 0.6653, 0.088, 0.76], ["O", 0.042, 0.3247, 0.6224], ["O", 0.4227, 0.2202, 0.9554], ["O", 0.2407, 0.2234, 0.493], ["O", 0.0387, 0.0829, 0.8986], ["O", 0.6288, 0.1188, 0.9826], ["O", 0.018, 0.1102, 0.7231], ["O", 0.2773, 0.4699, 0.949], ["O", 0.5541, 0.3956, 0.6469], ["Al", 0.9565, 0.9551, 0.9277], ["O", 0.4008, 0.0488, 0.8897], ["Si", 0.1563, 0.111, 0.5087], ["Si", 0.8446, 0.6344, 0.9292], ["Si", 0.0712, 0.2207, 0.9147], ["O", 0.2095, 0.5264, 0.7696], ["O", 0.8242, 0.9915, 0.9554], ["O", 0.2497, 0.0464, 0.9583], ["Si", 0.2082, 0.6731, 0.7437], ["Al", 0.4384, 0.47, 0.6167], ["O", 0.6245, 0.8659, 0.7466], ["Al", 0.7405, 0.8607, 0.7087], ["O", 0.365, 0.8222, 0.8551], ["O", 0.3039, 0.6651, 0.7048], ["O", 0.4986, 0.4856, 0.5636]]}, "structure_after_r2scan": {"lattice_angstrom": [[10.88, 0.0, 0.0], [0.0, 10.88, 0.0], [0.0, 0.0, 30.598]], "sites_fractional": [["Si", 0.993, 0.9913, 0.4294], ["Si", 0.2751, 0.2744, 0.4452], ["Si", 0.0051, 0.5186, 0.4407], ["Si", 0.1958, 0.7352, 0.4488], ["Si", 0.5308, 0.0076, 0.4548], ["Si", 0.7174, 0.232, 0.4482], ["Si", 0.4647, 0.49, 0.4397], ["Si", 0.7859, 0.7894, 0.4403], ["Si", 0.1225, 0.3728, 0.4019], ["Si", 0.38, 0.1169, 0.4074], ["Si", 0.1266, 0.8695, 0.393], ["Si", 0.3559, 0.6368, 0.4023], ["Si", 0.6162, 0.3757, 0.402], ["Si", 0.864, 0.1369, 0.4001], ["Si", 0.6244, 0.879, 0.4019], ["Si", 0.8686, 0.6274, 0.3982], ["Si", 0.9985, 0.2516, 0.3559], ["Si", 0.2579, 0.002, 0.3563], ["Si", 0.9964, 0.7454, 0.3526], ["Si", 0.2451, 0.5013, 0.356], ["Si", 0.4974, 0.2439, 0.3573], ["Si", 0.7475, 0.0026, 0.3555], ["Si", 0.4964, 0.7505, 0.3578], ["Si", 0.7452, 0.4964, 0.3561], ["Si", 0.125, 0.125, 0.3111], ["Si", 0.375, 0.375, 0.3111], ["Si", 0.125, 0.625, 0.3111], ["Si", 0.375, 0.875, 0.3111], ["Si", 0.625, 0.125, 0.3111], ["Si", 0.875, 0.375, 0.3111], ["Si", 0.625, 0.625, 0.3111], ["Si", 0.875, 0.875, 0.3111], ["Si", 0.0, 0.0, 0.2667], ["Si", 0.25, 0.25, 0.2667], ["Si", 0.0, 0.5, 0.2667], ["Si", 0.25, 0.75, 0.2667], ["Si", 0.5, 0.0, 0.2667], ["Si", 0.75, 0.25, 0.2667], ["Si", 0.5, 0.5, 0.2667], ["Si", 0.75, 0.75, 0.2667], ["Si", 0.125, 0.375, 0.2222], ["Si", 0.375, 0.125, 0.2222], ["Si", 0.125, 0.875, 0.2222], ["Si", 0.375, 0.625, 0.2222], ["Si", 0.625, 0.375, 0.2222], ["Si", 0.875, 0.125, 0.2222], ["Si", 0.625, 0.875, 0.2222], ["Si", 0.875, 0.625, 0.2222], ["Si", 0.0, 0.25, 0.1778], ["Si", 0.25, 0.0, 0.1778], ["Si", 0.0, 0.75, 0.1778], ["Si", 0.25, 0.5, 0.1778], ["Si", 0.5, 0.25, 0.1778], ["Si", 0.75, 0.0, 0.1778], ["Si", 0.5, 0.75, 0.1778], ["Si", 0.75, 0.5, 0.1778], ["Si", 0.125, 0.125, 0.1333], ["Si", 0.375, 0.375, 0.1333], ["Si", 0.125, 0.625, 0.1333], ["Si", 0.375, 0.875, 0.1333], ["Si", 0.625, 0.125, 0.1333], ["Si", 0.875, 0.375, 0.1333], ["Si", 0.625, 0.625, 0.1333], ["Si", 0.875, 0.875, 0.1333], ["Si", 0.0017, 0.9986, 0.0883], ["Si", 0.2514, 0.2499, 0.0884], ["Si", 0.9989, 0.5031, 0.0905], ["Si", 0.253, 0.7476, 0.0894], ["Si", 0.5096, 0.9909, 0.0897], ["Si", 0.7439, 0.2534, 0.0882], ["Si", 0.4987, 0.4978, 0.0863], ["Si", 0.7545, 0.7464, 0.0875], ["Si", 0.1281, 0.3853, 0.0462], ["Si", 0.3776, 0.1116, 0.0485], ["Si", 0.1246, 0.8663, 0.0453], ["Si", 0.3759, 0.6258, 0.0417], ["Si", 0.6176, 0.3729, 0.038], ["Si", 0.8726, 0.1274, 0.0464], ["Si", 0.6353, 0.8722, 0.0407], ["Si", 0.8883, 0.6311, 0.0435], ["Si", 0.9785, 0.2791, 0.0081], ["Si", 0.28, 0.962, 0.0055], ["Si", 0.0309, 0.7482, 0.9884], ["Si", 0.2234, 0.5297, 0.9984], ["Si", 0.5135, 0.2033, 0.0005], ["Si", 0.7398, 0.0247, 0.998], ["Si", 0.4898, 0.7642, 0.9975], ["Si", 0.7782, 0.4835, 0.0028], ["O", 0.4336, 0.8342, 0.666], ["Si", 0.1268, 0.4326, 0.6287], ["Si", 0.8123, 0.4281, 0.5129], ["O", 0.2165, 0.0109, 0.5364], ["Si", 0.2175, 0.8636, 0.5448], ["Si", 0.9235, 0.4383, 0.8631], ["O", 0.0314, 0.1636, 0.5372], ["O", 0.6691, 0.8113, 0.6515], ["O", 0.1263, 0.4461, 0.6834], ["Al", 0.0212, 0.0036, 0.846], ["Si", 0.3219, 0.1105, 0.9263], ["O", 0.9532, 0.8824, 0.7515], ["O", 0.5463, 0.7067, 0.9511], ["O", 0.5596, 0.7181, 0.5447], ["O", 0.5002, 0.982, 0.8145], ["O", 0.4391, 0.1409, 0.7246], ["O", 0.2271, 0.7734, 0.7713], ["O", 0.5112, 0.5747, 0.4798], ["O", 0.9338, 0.5515, 0.8981], ["Si", 0.1632, 0.5187, 0.819], ["Si", 0.419, 0.6875, 0.6781], ["O", 0.8923, 0.7114, 0.8055], ["Si", 0.0349, 0.8878, 0.6239], ["Si", 0.8383, 0.8235, 0.5325], ["O", 0.3841, 0.867, 0.985], ["O", 0.0597, 0.5513, 0.6081], ["O", 0.8793, 0.4231, 0.5624], ["O", 0.9181, 0.8989, 0.8728], ["O", 0.9305, 0.7106, 0.5431], ["O", 0.5859, 0.022, 0.6729], ["Si", 0.7799, 0.7608, 0.617], ["O", 0.8293, 0.965, 0.6888], ["O", 0.072, 0.3124, 0.7557], ["O", 0.0143, 0.1225, 0.8091], ["Si", 0.4088, 0.3575, 0.8307], ["O", 0.7863, 0.6164, 0.6107], ["Si", 0.5833, 0.1272, 0.7127], ["O", 0.4357, 0.342, 0.8818], ["O", 0.7878, 0.712, 0.7231], ["O", 0.0274, 0.4677, 0.8259], ["Si", 0.6608, 0.3736, 0.6679], ["O", 0.8763, 0.3751, 0.9888], ["O", 0.1926, 0.7985, 0.4977], ["O", 0.9883, 0.0191, 0.6064], ["Al", 0.6427, 0.5058, 0.8289], ["O", 0.6732, 0.5927, 0.7823], ["O", 0.2236, 0.2238, 0.9079], ["Si", 0.6238, 0.9604, 0.7852], ["O", 0.9043, 0.7299, 0.955], ["O", 0.3736, 0.3816, 0.4581], ["O", 0.2735, 0.4298, 0.8311], ["O", 0.7498, 0.7192, 0.8926], ["O", 0.1749, 0.6539, 0.8392], ["O", 0.3523, 0.8201, 0.5576], ["O", 0.0729, 0.9152, 0.6747], ["Si", 0.9319, 0.0798, 0.5629], ["Si", 0.4932, 0.8508, 0.5468], ["O", 0.7489, 0.8416, 0.5748], ["O", 0.8394, 0.1859, 0.5811], ["Si", 0.3385, 0.2032, 0.7555], ["O", 0.1269, 0.6314, 0.9788], ["O", 0.0852, 0.0497, 0.4656], ["O", 0.7848, 0.3559, 0.6383], ["Al", 0.8168, 0.8062, 0.8436], ["O", 0.6969, 0.4849, 0.7021], ["Si", 0.5433, 0.9072, 0.6426], ["O", 0.9206, 0.7932, 0.6311], ["O", 0.5664, 0.5981, 0.8696], ["O", 0.5228, 0.4191, 0.8079], ["Al", 0.9258, 0.5894, 0.5817], ["O", 0.7842, 0.4346, 0.8466], ["O", 0.9873, 0.3164, 0.8869], ["O", 0.5538, 0.8505, 0.885], ["O", 0.046, 0.2227, 0.9647], ["Si", 0.9659, 0.9696, 0.7078], ["O", 0.5321, 0.9304, 0.5912], ["Si", 0.6612, 0.6022, 0.7312], ["O", 0.7499, 0.7831, 0.4922], ["Si", 0.4472, 0.9223, 0.8586], ["Al", 0.3421, 0.3467, 0.9253], ["O", 0.8919, 0.9668, 0.5305], ["Si", 0.1683, 0.397, 0.7296], ["Si", 0.2199, 0.7912, 0.8241], ["O", 0.1323, 0.8357, 0.5881], ["O", 0.7665, 0.2975, 0.4938], ["Si", 0.8838, 0.3151, 0.6029], ["O", 0.7296, 0.9137, 0.8172], ["O", 0.505, 0.9357, 0.5023], ["O", 0.9258, 0.4729, 0.4832], ["O", 0.0671, 0.8692, 0.9569], ["O", 0.7054, 0.526, 0.5213], ["O", 0.7442, 0.544, 0.9539], ["O", 0.2665, 0.4105, 0.6144], ["Si", 0.5905, 0.7126, 0.9004], ["O", 0.4227, 0.6119, 0.6347], ["O", 0.1074, 0.6167, 0.4577], ["Si", 0.916, 0.7379, 0.7549], ["O", 0.9037, 0.8815, 0.447], ["O", 0.6504, 0.2486, 0.6969], ["O", 0.138, 0.9053, 0.8352], ["O", 0.216, 0.1195, 0.7585], ["O", 0.6273, 0.1207, 0.4655], ["O", 0.5304, 0.6529, 0.7125], ["Si", 0.0732, 0.1628, 0.7635], ["Si", 0.5627, 0.574, 0.5294], ["O", 0.3015, 0.3344, 0.732], ["O", 0.0324, 0.6726, 0.73], ["O", 0.3808, 0.2293, 0.8052], ["O", 0.6526, 0.0866, 0.7577], ["O", 0.0252, 0.3195, 0.6197], ["O", 0.4141, 0.2129, 0.953], ["O", 0.2293, 0.2243, 0.4931], ["O", 0.0308, 0.0761, 0.8991], ["O", 0.6231, 0.1145, 0.982], ["O", 0.0004, 0.1062, 0.7224], ["O", 0.2833, 0.4577, 0.9566], ["O", 0.5361, 0.3892, 0.6419], ["Al", 0.9493, 0.9386, 0.9286], ["O", 0.3873, 0.0323, 0.889], ["Si", 0.1434, 0.1124, 0.5081], ["Si", 0.8371, 0.6293, 0.9262], ["Si", 0.0643, 0.2155, 0.9135], ["O", 0.183, 0.529, 0.7624], ["O", 0.8177, 0.9865, 0.9552], ["O", 0.2423, 0.0377, 0.9604], ["Si", 0.1804, 0.673, 0.7371], ["Al", 0.4216, 0.4659, 0.6118], ["O", 0.6092, 0.8646, 0.7454], ["Al", 0.7199, 0.8619, 0.7055], ["O", 0.3515, 0.8149, 0.8463], ["O", 0.2803, 0.6681, 0.6994], ["O", 0.4853, 0.4859, 0.5598]]}, "definitions": "The barrier for holes is the channel's valence edge less the insulator's, and that for electrons is the insulator's conduction edge less the channel's. By our own rule, the glass's valence edge passes over one filled level for every 20 anions, which in oxides usually puts it 0.2 to 0.7 eV under the highest, and with nitrogen can put it further. Its conduction edge passes over up to as many empty levels that are spread over fewer than ten atoms.", "run_times": ["r²SCAN and HSE06 on the channel's crystal in our DFT code (8 atoms): 26 s on 16 vCPUs (Intel Xeon).", "melt, quench and vibrations of the glass with PET-MAD, 6 runs (116 atoms): 2,184 to 2,346 s each on 4 vCPUs (AMD EPYC).", "r²SCAN relaxation of the glass in our DFT code, 6 runs (116 atoms): 107 to 225 s each on 16 vCPUs (AMD EPYC, Intel Xeon).", "levels of the glass in our DFT code, once with HSE06 and twice with dielectric-dependent PBE0, 6 runs (116 atoms): 189 to 423 s each on 16 vCPUs (AMD EPYC).", "melt and quench of the insulator on the channel with PET-MAD, 10 runs (220 atoms): 942 to 1,181 s each on 16 vCPUs (AMD EPYC).", "r²SCAN relaxation of the stack in our DFT code, 10 runs (220 atoms): 77 to 316 s each on 16 vCPUs (AMD EPYC, Intel Xeon)."]}